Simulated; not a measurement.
{"material": "amorphous Al₀.₅Ca₀.₅O₀.₇₆N₀.₃₃ on GaN", "family": "amorphous insulators on GaN and silicon carbide", "design": {"channel": "GaN", "host": "Ca", "guest": "Al", "share": 0.5, "nitrogen": 0.3}, "what": "one cell of amorphous Al₀.₅Ca₀.₅O₀.₇₆N₀.₃₃", "formula": "Al29Ca29N19O44", "method": "Quenched from the melt with the learned potential PET-MAD, which also gave the vibrations, and relaxed with its cell in r²SCAN (our DFT code). The gap with vibrations is from one snapshot, so its difference from the gap at rest is noisy. A gap is at Γ. It passes over one filled level for every 20 anions, and up to as many empty ones that are spread over fewer than ten atoms. Our DFT code is version 0.2.0, and VASP is version 6.6.1, in our patched build r10. PET-MAD gives forces in two ways, as the gradient of its energy and by a quicker direct prediction, which needn't agree with it. This cell was quenched with the gradient, and the glasses in the method's own check against measurements with the direct forces. The optical permittivity is from r²SCAN in VASP.", "check_against_measurements": {"summary": "Barriers for holes were compared with 18 photoemission values from three groups, mostly of simple oxides on GaN. A change of insulator within one group's values was 0.63 eV off, against 1.03 eV for predicting no change, but among the metal oxides alone it was hardly better than predicting no change. Barriers for electrons failed the same check (1.6 eV off, no better than no change), and oxynitrides, the interface's own dipole and the other properties are unchecked.", "properties": {"barrier for holes": {"bar": "missed, with an error in a change of 0.63 eV, where 0.5 was allowed and predicting no change gives 1.03", "least_change_taken_as_resolved": "0.65 eV"}}, "failed": {"barrier for electrons": "an error in a change of 1.63 eV, against a bar of 0.50 and 1.60 for predicting no change"}}, "known_limit": "Against 12 measured cases on GaN and SiC, ten of this method's conduction edges were within about 0.8 eV, as often high as low. MgO's was about 3 eV too low, and that of an oxide of Al and Ti 1.5 eV too high. So a change in the barrier for electrons between insulators was no better than predicting none.", "caveats": ["By our own rule, a cell is partly crystallised if its cations' strongest Bragg peak is over half a perfect crystal's. Glassy ones have 0.15 to 0.4 of it, and some lie between.", "The hybrid's gaps of these glasses can miss those of real films by about 2 eV either way. Silica's is 9.9 eV against a measured 8.9 (Afanas'ev and Stesmans, 2000), and MgO's barriers on GaN are 2.3 eV for holes and 0.1 for electrons, against a measured 1.2 and 2.8 (Supardan and colleagues, 2019)."], "quench_ps": 13.8, "partly_crystallised": false, "density_g_cm3": 2.965, "optical_permittivity_zz": 3.44, "gap_ev": {"r2scan": 2.704, "hse06": 3.493, "dielectric_dependent_pbe0": 4.539, "dielectric_dependent_pbe0_with_vibrations": 4.255}, "cations": {"Al": {"anions_around": 4.103, "median_bond_angstrom": 1.835}, "Ca": {"anions_around": 5.828, "median_bond_angstrom": 2.403}}, "largest_force_left_ev_angstrom": 0.021, "structure_from_learned_potential": {"lattice_angstrom": [[11.778, 0.0, 0.0], [0.0, 11.778, 0.0], [0.0, 0.0, 11.778]], "sites_fractional": [["O", 0.2148, 0.4986, 0.1898], ["Ca", 0.6754, 0.9292, 0.5214], ["O", 0.1146, 0.3426, 0.323], ["O", 0.6788, 0.1963, 0.1439], ["Al", 0.6119, 0.4502, 0.3431], ["O", 0.1973, 0.3735, 0.6152], ["Al", 0.1985, 0.228, 0.2335], ["O", 0.0807, 0.744, 0.328], ["Al", 0.3596, 0.0095, 0.1701], ["N", 0.6242, 0.7955, 0.3195], ["O", 0.8409, 0.2017, 0.301], ["O", 0.8889, 0.4626, 0.8644], ["Ca", 0.3913, 0.3773, 0.5827], ["N", 0.0838, 0.9626, 0.0679], ["Al", 0.7692, 0.8421, 0.057], ["O", 0.4872, 0.9283, 0.4867], ["Al", 0.5426, 0.4176, 0.8239], ["Al", 0.2062, 0.8631, 0.0204], ["Al", 0.3905, 0.8998, 0.8392], ["Al", 0.4719, 0.8469, 0.3599], ["Ca", 0.8915, 0.0517, 0.4229], ["Ca", 0.6528, 0.57, 0.6253], ["Ca", 0.0304, 0.5709, 0.2583], ["Al", 0.2431, 0.4332, 0.3299], ["Ca", 0.4105, 0.2686, 0.9865], ["Al", 0.1953, 0.7177, 0.4228], ["Ca", 0.867, 0.1276, 0.1245], ["O", 0.7007, 0.7479, 0.5643], ["Al", 0.69, 0.1957, 0.2974], ["O", 0.1761, 0.7657, 0.563], ["O", 0.3844, 0.0906, 0.0452], ["Al", 0.6389, 0.9442, 0.2617], ["O", 0.3721, 0.1812, 0.5907], ["N", 0.7897, 0.6701, 0.7842], ["Ca", 0.6172, 0.7723, 0.8379], ["O", 0.0465, 0.1717, 0.2234], ["Ca", 0.2043, 0.194, 0.4855], ["Al", 0.3865, 0.5953, 0.4319], ["N", 0.5891, 0.2893, 0.3734], ["N", 0.4496, 0.4858, 0.3289], ["Ca", 0.7736, 0.0416, 0.7656], ["O", 0.6502, 0.1433, 0.8723], ["Ca", 0.7644, 0.2871, 0.594], ["Al", 0.9758, 0.2728, 0.3314], ["N", 0.9052, 0.4219, 0.3328], ["O", 0.8682, 0.2043, 0.7327], ["O", 0.6649, 0.1064, 0.6025], ["N", 0.869, 0.4914, 0.5892], ["O", 0.4371, 0.7876, 0.7395], ["O", 0.2367, 0.074, 0.2376], ["N", 0.484, 0.9664, 0.2481], ["Al", 0.706, 0.7088, 0.4219], ["Ca", 0.7635, 0.2963, 0.8646], ["O", 0.8805, 0.3179, 0.0679], ["O", 0.0074, 0.9623, 0.3078], ["O", 0.506, 0.5722, 0.8296], ["N", 0.6809, 0.5521, 0.4293], ["Ca", 0.8991, 0.7572, 0.5759], ["N", 0.216, 0.5566, 0.4219], ["Ca", 0.2035, 0.0922, 0.9631], ["Ca", 0.227, 0.3725, 0.8017], ["Al", 0.8693, 0.8079, 0.8204], ["Ca", 0.5003, 0.8056, 0.0973], ["N", 0.6825, 0.4493, 0.1943], ["Ca", 0.5792, 0.0543, 0.017], ["Ca", 0.2694, 0.6931, 0.1923], ["Al", 0.8932, 0.5577, 0.7339], ["O", 0.4218, 0.334, 0.7892], ["O", 0.201, 0.1791, 0.7952], ["N", 0.4255, 0.5774, 0.5828], ["O", 0.674, 0.7213, 0.0433], ["N", 0.8873, 0.7984, 0.1564], ["O", 0.6846, 0.054, 0.3551], ["O", 0.899, 0.5287, 0.1038], ["Ca", 0.1102, 0.8507, 0.7302], ["O", 0.6403, 0.3809, 0.7148], ["Al", 0.211, 0.4169, 0.0672], ["Al", 0.9427, 0.8227, 0.3113], ["Al", 0.095, 0.0236, 0.2092], ["Ca", 0.1892, 0.5823, 0.6271], ["O", 0.9991, 0.2138, 0.4779], ["N", 0.92, 0.9114, 0.7069], ["O", 0.3117, 0.8724, 0.1253], ["Al", 0.0051, 0.8228, 0.0592], ["Ca", 0.5332, 0.1684, 0.7262], ["N", 0.2415, 0.8962, 0.8769], ["Al", 0.4504, 0.3252, 0.2989], ["O", 0.3993, 0.655, 0.0454], ["O", 0.772, 0.8876, 0.9112], ["Al", 0.2904, 0.1048, 0.6973], ["O", 0.2201, 0.2708, 0.0892], ["O", 0.3331, 0.4459, 0.9861], ["O", 0.482, 0.3183, 0.152], ["Al", 0.6271, 0.3325, 0.1027], ["Ca", 0.7552, 0.6497, 0.2037], ["O", 0.0972, 0.4451, 0.9751], ["Al", 0.8333, 0.5194, 0.4378], ["O", 0.5069, 0.8935, 0.9335], ["N", 0.6068, 0.3947, 0.9627], ["Ca", 0.3412, 0.8709, 0.5821], ["O", 0.4022, 0.024, 0.753], ["O", 0.1917, 0.0287, 0.6146], ["Ca", 0.0395, 0.406, 0.5188], ["Ca", 0.0253, 0.1152, 0.6873], ["Al", 0.835, 0.4133, 0.1907], ["Ca", 0.4831, 0.5098, 0.1297], ["Ca", 0.5026, 0.1132, 0.4518], ["O", 0.8495, 0.8699, 0.4257], ["Al", 0.9512, 0.4322, 0.9967], ["N", 0.311, 0.2814, 0.3387], ["Al", 0.3701, 0.5779, 0.9217], ["Al", 0.4061, 0.64, 0.72], ["O", 0.9822, 0.7842, 0.9151], ["O", 0.1333, 0.7339, 0.0657], ["O", 0.8616, 0.6627, 0.3735], ["Ca", 0.737, 0.5632, 0.9481], ["O", 0.7068, 0.9586, 0.1282], ["N", 0.3509, 0.7465, 0.3781], ["N", 0.2769, 0.5973, 0.8025], ["O", 0.0261, 0.6289, 0.7211], ["Ca", 0.1034, 0.635, 0.8973]]}, "structure_after_r2scan": {"lattice_angstrom": [[11.645, 0.296, 0.24], [0.296, 11.875, -0.317], [0.24, -0.317, 11.826]], "sites_fractional": [["O", 0.2263, 0.5078, 0.1885], ["Ca", 0.6706, 0.9371, 0.5031], ["O", 0.1109, 0.3632, 0.31], ["O", 0.687, 0.1982, 0.1425], ["Al", 0.5994, 0.4463, 0.3485], ["O", 0.2021, 0.374, 0.6121], ["Al", 0.1964, 0.2373, 0.2351], ["O", 0.0756, 0.7442, 0.3246], ["Al", 0.363, 0.0083, 0.1597], ["N", 0.6196, 0.7917, 0.333], ["O", 0.8374, 0.191, 0.3104], ["O", 0.8855, 0.4678, 0.8708], ["Ca", 0.4033, 0.3708, 0.5567], ["N", 0.0724, 0.9757, 0.0623], ["Al", 0.7677, 0.8398, 0.0551], ["O", 0.4706, 0.9335, 0.4879], ["Al", 0.5501, 0.4086, 0.8238], ["Al", 0.2021, 0.8761, 0.0026], ["Al", 0.3904, 0.9066, 0.8259], ["Al", 0.4598, 0.84, 0.3653], ["Ca", 0.8922, 0.0647, 0.4449], ["Ca", 0.6566, 0.553, 0.6405], ["Ca", 0.0284, 0.5573, 0.2734], ["Al", 0.2494, 0.4397, 0.3271], ["Ca", 0.426, 0.2635, 0.9753], ["Al", 0.1815, 0.7149, 0.4272], ["Ca", 0.8789, 0.1367, 0.1221], ["O", 0.6857, 0.7618, 0.5755], ["Al", 0.6859, 0.189, 0.2979], ["O", 0.1571, 0.7636, 0.5686], ["O", 0.4041, 0.0876, 0.0433], ["Al", 0.6203, 0.9331, 0.2608], ["O", 0.3874, 0.1839, 0.5859], ["N", 0.783, 0.6709, 0.7814], ["Ca", 0.6238, 0.799, 0.7675], ["O", 0.0451, 0.1833, 0.2224], ["Ca", 0.1957, 0.2028, 0.5068], ["Al", 0.3741, 0.5954, 0.4379], ["N", 0.5768, 0.2878, 0.3711], ["N", 0.4297, 0.4774, 0.3356], ["Ca", 0.8002, 0.0396, 0.7584], ["O", 0.6562, 0.1444, 0.8538], ["Ca", 0.826, 0.2823, 0.615], ["Al", 0.9658, 0.2774, 0.3325], ["N", 0.89, 0.4188, 0.3315], ["O", 0.9097, 0.188, 0.7597], ["O", 0.7318, 0.1017, 0.5921], ["N", 0.8663, 0.4878, 0.592], ["O", 0.427, 0.7862, 0.7245], ["O", 0.2362, 0.0822, 0.2206], ["N", 0.4625, 0.9499, 0.2554], ["Al", 0.6848, 0.6974, 0.4379], ["Ca", 0.7725, 0.2902, 0.876], ["O", 0.8747, 0.3225, 0.0651], ["O", 0.0227, 0.9747, 0.3134], ["O", 0.5056, 0.563, 0.822], ["N", 0.6602, 0.5442, 0.447], ["Ca", 0.9, 0.7618, 0.568], ["N", 0.1995, 0.5574, 0.428], ["Ca", 0.2183, 0.1077, 0.9774], ["Ca", 0.2398, 0.3704, 0.7974], ["Al", 0.8647, 0.8006, 0.8261], ["Ca", 0.504, 0.8041, 0.0729], ["N", 0.6699, 0.4534, 0.2002], ["Ca", 0.5946, 0.0373, 0.9845], ["Ca", 0.2584, 0.7157, 0.1872], ["Al", 0.8926, 0.5553, 0.7369], ["O", 0.4372, 0.3271, 0.78], ["O", 0.2294, 0.1837, 0.8091], ["N", 0.4077, 0.5708, 0.5851], ["O", 0.6864, 0.7174, 0.0526], ["N", 0.8852, 0.8186, 0.1637], ["O", 0.66, 0.0513, 0.3452], ["O", 0.9004, 0.53, 0.1183], ["Ca", 0.1095, 0.7997, 0.7536], ["O", 0.6644, 0.3731, 0.7221], ["Al", 0.214, 0.4182, 0.0675], ["Al", 0.9512, 0.8455, 0.3081], ["Al", 0.0951, 0.0348, 0.2058], ["Ca", 0.1972, 0.5737, 0.6301], ["O", 0.9951, 0.2367, 0.4749], ["N", 0.9343, 0.8888, 0.7212], ["O", 0.3093, 0.8814, 0.1017], ["Al", 0.0023, 0.8342, 0.0605], ["Ca", 0.5615, 0.173, 0.6974], ["N", 0.235, 0.92, 0.8617], ["Al", 0.4448, 0.3192, 0.2943], ["O", 0.4017, 0.6525, 0.0475], ["O", 0.7648, 0.8939, 0.9143], ["Al", 0.3154, 0.1122, 0.6957], ["O", 0.2285, 0.2757, 0.0927], ["O", 0.3319, 0.4445, 0.9763], ["O", 0.4775, 0.3176, 0.1482], ["Al", 0.6263, 0.3328, 0.1052], ["Ca", 0.7604, 0.6634, 0.2111], ["O", 0.0952, 0.4392, 0.9819], ["Al", 0.8185, 0.5124, 0.445], ["O", 0.5088, 0.8829, 0.9107], ["N", 0.6039, 0.3913, 0.9657], ["Ca", 0.3217, 0.8726, 0.5813], ["O", 0.4261, 0.0252, 0.7455], ["O", 0.2096, 0.046, 0.6143], ["Ca", 0.0488, 0.423, 0.5103], ["Ca", 0.0666, 0.0657, 0.7491], ["Al", 0.8253, 0.4203, 0.1923], ["Ca", 0.467, 0.509, 0.1397], ["Ca", 0.461, 0.1029, 0.4125], ["O", 0.8599, 0.8816, 0.4301], ["Al", 0.9458, 0.4345, 0.0005], ["N", 0.3064, 0.2764, 0.344], ["Al", 0.3697, 0.5769, 0.923], ["Al", 0.4006, 0.6405, 0.7229], ["O", 0.9663, 0.7717, 0.9281], ["O", 0.1373, 0.7503, 0.0508], ["O", 0.8418, 0.6531, 0.3939], ["Ca", 0.7113, 0.5704, 0.9358], ["O", 0.6722, 0.9413, 0.123], ["N", 0.3396, 0.7425, 0.3842], ["N", 0.2716, 0.6122, 0.8137], ["O", 0.0306, 0.6094, 0.7326], ["Ca", 0.091, 0.6169, 0.9129]]}, "run_times": ["r²SCAN and HSE06 on the channel's crystal in our DFT code (4 atoms): 11 s on 16 vCPUs (Intel Xeon).", "melt and quench of the insulator on the channel with PET-MAD, 10 runs (305 atoms): 1,135 to 1,772 s each on 16 vCPUs (AMD EPYC, Intel Xeon).", "r²SCAN relaxation of the stack in our DFT code, 10 runs (395 atoms): 508 to 1,589 s each on 16 vCPUs (AMD EPYC, Intel Xeon).", "melt, quench and vibrations of the glass with PET-MAD, on its energy's gradient, 6 runs (121 atoms): 3,616 to 4,024 s each on 4 vCPUs (AMD EPYC).", "r²SCAN relaxation of the glass in our DFT code, 6 runs (121 atoms): 118 to 326 s each on 16 vCPUs (AMD EPYC, Intel Xeon).", "levels of the glass in our DFT code, once with HSE06 and twice with dielectric-dependent PBE0, 6 runs (121 atoms): 220 to 480 s each on 16 vCPUs (AMD EPYC, Intel Xeon)."]}